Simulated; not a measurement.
{"formula": "NaFeCl3", "space_group": "P2_1/m", "property": "refractive index and optical absorption", "method": {"name": "r²SCAN+U+rVV10 by independent particles, moved to HSE06's gap, without excitons, local fields, phonons or spin–orbit coupling", "program": "dft", "known_error": "We have no test on magnets, and in our tests on 54 other crystals with direct gaps over 1.2 eV, it missed the refractive index measured below the gap by 3% on average."}, "notes": ["In a magnet one shift for all transitions is crude, and those within an ion's own shell, which colour many such crystals, are missing.", "The onsets share the error of HSE06's gap. In our tests on 44 magnetic insulators of 3d metals, HSE06 missed the measured gap, mostly an edge of absorption, by 0.7 eV on average, and was usually too wide.", "The remaining notes are on the crystal's structure and ground state.", "In our tests on five chlorides and bromides, the gap in r²SCAN with a U was up to 1.5 eV too narrow.", "r²SCAN+U+rVV10 can choose the wrong magnetic order, or give one to a crystal that really has none."], "caution": "Some of these results are doubtful; see the notes after them.", "structure": {"cell": {"a": 6.912, "b": 3.764, "c": 8.876, "beta": 103.04}, "sites": [["Na", "2e", 0.2224, 0.25, 0.4486], ["Fe", "2e", 0.3579, 0.25, 0.84], ["Cl", "2e", 0.0251, 0.25, 0.6955], ["Cl", "2e", 0.5579, 0.25, 0.3341], ["Cl", "2e", 0.7024, 0.25, 0.9857]], "relaxed_in": "r²SCAN+U+rVV10 (U = 2.5 eV on Fe)", "starting_structure": "a calculated one from the Alexandria database"}, "values": {"refractive_index_at_long_wavelengths": 1.76, "electronic_permittivity": 3.08, "refractive_index_at_589_nm": 1.79, "refractive_index_at_589_nm_by_polarisation": {"at 34° from c": 1.75, "along b": 1.79, "at 47° from a": 1.82}, "birefringence_at_long_wavelengths": 0.06, "birefringence_at_589_nm": 0.069, "abbe_number": 33, "onset_of_direct_absorption_at_1_per_μm_eV": 4.11, "onset_above_band_gap_eV": 0.35, "onset_of_direct_absorption_at_10_per_μm_eV": 5.17, "direct_absorption_at_589_nm_per_μm": 0, "efficiency_of_an_ideal_solar_cell_0.5_μm_thick_by_direct_absorption_percent": 0.2}, "ground_state": {"method": "r²SCAN+U+rVV10", "program": "dft", "energy_above_hull_meV_per_atom": 27, "magnetic_order": "antiferromagnetic", "kind_of_order_is_decided_in_this_method": false}, "notes_on_the_results": {"notes": ["Every transition is moved up by 0.48 eV, which makes the least direct gap 3.76 eV, as in HSE06. That is also its band gap, to within 0.02 eV.", "The transition across r²SCAN+U+rVV10's least direct gap is forbidden or nearly so: its Kane energy 2|p|²/m is under 0.01 eV. No transition at that point up to 3.0 eV higher has a mean Kane energy of 1 eV.", "Direct absorption that is under 1 per μm, but can still matter in a thick piece, begins at the least direct gap of 3.76 eV.", "Some polarisation reaches 1 per μm at 3.76 eV, but from 4.58 to 4.79 eV none does, and only at 4.98 eV do they all. The first polarisation lies at 44° from a and the last along b, 90° apart. In between, the strongest absorption falls back to 0.32 per μm, at 4.64 eV.", "Up to 11 eV, the mean ε₂, smoothed by 0.1 eV, has peaks of 0.28 at 4.2 eV, 1.2 at 5.5 eV and 4.6 at 10.5 eV.", "A weaker band lies below the main absorption, and the onset at 1 per μm may be either's.", "The remaining notes are on the crystal's structure and ground state.", "The crystal's relaxation moved far from the starting structure.", "The crystal's relaxation began in space group P-1 with 10 atoms in the primitive cell, and ended within 0.03 Å of the higher symmetry of space group P2_1/m.", "Another structure of this formula, one built by analogy in space group R-3, lies 13 meV per atom below the crystal.", "The magnetic order is undecided, since the lowest states are too close to rank with confidence."]}, "run_times": {"this_property": ["HSE06 single point with band energies, 2 runs (20 atoms, 15 k-points, bands at 10 k-points, spin-polarised): 1.8 to 2.6 min each on 16 vCPUs (Intel Xeon).", "PBEsol+U single point, 2 runs (20 atoms, 8 k-points, spin-polarised): 10 to 17 s each on 4 vCPUs (Intel Xeon).", "PBEsol+U search for the lowest filling of the orbitals (20 atoms, 8 k-points, spin-polarised, light settings): 43 s on 4 vCPUs (Intel Xeon).", "r²SCAN+U+rVV10 single point with independent-particle optics (20 atoms, 96 k-points, 48-point k-mesh for the optics, 196 bands, k·p interpolation between the k-points, spin-polarised): 3.9 min on 16 vCPUs (Intel Xeon).", "r²SCAN+U+rVV10 single point with independent-particle optics (20 atoms, 96 k-points, 1 k-point for the optics, 59 empty bands, spin-polarised): 2.9 min on 16 vCPUs (Intel Xeon).", "Together these used 3.1 vCPU-hours."]}}